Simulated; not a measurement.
{"formula": "Ca3Ni2Si7", "space_group": "Cmmm", "property": "optical response and colour of a metal", "method": {"name": "r²SCAN", "program": "dft", "known_error": "In our tests on 21 metals, its reflectance near 633 nm missed the measured one by 4 percentage points in the median, but by 19 to 28 in copper, TiN and AuAl₂, and in an earlier test by 38 in VN."}, "notes": ["The spectrum is that of independent particles, without local fields or spin–orbit coupling. The free electrons' damping isn't calculated, but taken as 0.1 eV. The transitions between bands are smeared by 0.1 eV, and their lifetimes, which would smooth peaks and dips, are left out.", "A reflectance is a flat surface's at normal incidence, and the colour is that of its mirror reflection in daylight. They and ε are means over polarisations. The film is free-standing and has that mean ε, and the sunlight is AM1.5G. The sphere is far smaller than the wavelength, and a value for a range is a mean over photon energy. The dip is the lowest clear local minimum from 390 to 750 nm, and its place is only rough.", "The lowest plasmon is taken as the first energy at which ε₁ rises through zero with an ε₂ under 2, or under 5 if that zero is sharp. The strongest peak of energy loss can lie far higher. Over 8 eV ε₁ often grazes zero, so the plasmon can be many eV wide, and another zero could have counted. Its energy hasn't been tested against measurement."], "structure": {"cell": {"a": 3.969, "b": 24.815, "c": 4.13}, "sites": [["Ca", "2a", 0, 0, 0], ["Ca", "4j", 0, 0.3175, 0.5], ["Ni", "4i", 0, 0.1289, 0], ["Si", "2c", 0.5, 0, 0.5], ["Si", "4i", 0, 0.222, 0], ["Si", "4i", 0, 0.4139, 0], ["Si", "4j", 0, 0.086, 0.5]], "relaxed_in": "r²SCAN", "starting_structure": "a calculated one from the Alexandria database"}, "values": {"unscreened_plasma_energy_of_free_electrons_eV": 4.72, "least_unscreened_plasma_energy_over_polarisations_eV": 2.79, "polarisation_of_plasmon_and_onset": "along c", "lowest_plasmon_eV": 16.2, "interband_onset_eV": null, "reflectance_percent": {"450 nm": 53, "550 nm": 49, "633 nm": 56, "650 nm": 57}, "permittivity_at_633_nm": {"ε1": -3.1, "ε2": 17}, "dip_in_reflectance": {"wavelength_nm": 500, "reflectance_percent": 47}, "interband_ε2": {"0.5 eV": 71, "0.75 eV": 35, "1 eV": 22, "1.25 eV": 22, "1.5 eV": 23, "2 eV": 16, "3 eV": 15, "5 eV": 7.8}, "plasmonic_quality_−ε1/ε2_at_633_nm": 0.18, "colour_CIELAB": {"L*": 76, "a*": 6, "b*": -1, "C*": 6}, "sunlight_absorbed_by_an_opaque_piece_percent": 40, "daylight_through_a_10_nm_film_percent": 28, "width_of_hyperbolic_range_eV": 0.0, "absorption_of_a_small_sphere_in_water_um2_per_um3": {"400 to 700 nm": 15, "700 to 1350 nm": 5.7}, "mean_interband_ε2_from_800_to_2500_nm": 31}, "ground_state": {"method": "r²SCAN", "program": "dft", "energy_above_hull_meV_per_atom": 138, "magnetic_order": "none"}, "notes_on_the_results": {"notes": ["The free electrons' plasma energy is 4.72 eV (5.3 along a, 2.8 along b and 5.5 along c). The plasmon is given for light polarised along c, where the crystal conducts best. That polarisation's ε₁ first rises through zero at 2.77 eV, but with an ε₂ of 12 that is too damped to count as a plasmon. The lowest zero that is sharp, or has little loss, is the plasmon at 16.20 eV.", "Up to 8 eV, the mean ε₂ of the transitions between bands has a local peak of 20 at 2.8 eV. For light polarised along c, the ε₂ of the transitions between bands is already over 1 at 0.3 eV, the lowest energy that is looked at, so no onset is given. A clear window, in which it stays under 1 just above the plasmon, is looked for only where the plasmon lies under 5 eV.", "At 633 nm, by axis, ε is −5.5 + 14i along a, 0.20 + 22i along b and −4.0 + 16i along c. Depending on the polarisation, it reflects 57% along a, 55% along b and 56% along c, a contrast of 2 points.", "The absorption of a small sphere of it in water has no strong, clear peak between 0.5 and 5 eV, but rises to 67 μm² per μm³ by 5 eV. The sphere's plasmon needs ε₁ near −3.5 and a small ε₂.", "From 1.85 eV to 3.17 eV, ε₁ is negative for one polarisation and positive for another, and that is the widest of several such stretches. But to count as hyperbolic it has to be larger in size than ε₂ in both, and no such range is 0.05 eV wide. Within that stretch it comes nearest at 2.30 eV, where ε is 0.72 + 11i along a, 4.4 + 19i along b and −3.1 + 14i along c."]}, "run_times": {"this_property": ["r²SCAN single point with independent-particle optics (12 atoms, 432 k-points, 135 bands, k·p interpolation between the k-points): 3.5 min on 4 vCPUs (Intel Xeon)."]}}